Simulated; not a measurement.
{"formula": "LaAu2", "space_group": "P6/mmm", "property": "plasma frequency and Fermi velocity", "method": {"name": "r²SCAN", "program": "The DFT code and BoltzTraP2 26.3.1", "known_error": "In our tests on 28 metals, its plasma frequencies missed the measured ones by 13% in the median and were mostly too high, most of all in the magnets Fe and FeSn, at 1.7 and 2.6 times the measured."}, "notes": ["BoltzTraP2 interpolated the bands from 520 irreducible k-points. The sums over the Fermi surface are at 300 K, without spin–orbit coupling. The plasma frequency is Drude's, unscreened. All electrons are taken to have one mean free path λ, which isn't calculated. Correlations that make electrons heavier are left out."], "structure": {"cell": {"a": 4.757, "c": 3.721}, "sites": [["La", "1a", 0, 0, 0], ["Au", "2d", "1/3", "2/3", 0.5]], "relaxed_in": "r²SCAN", "starting_structure": "a calculated one from the Alexandria database"}, "values": {"plasma_frequency_eV": 4.97, "rms_fermi_velocity_1e5_m_per_s": 5.69, "resistivity_times_mean_free_path_1e-16_ohm_m2": 12.3, "lowest_plasma_frequency_eV": 4.23, "highest_plasma_frequency_eV": 5.3, "resistivity_times_mean_free_path_along_best_axis_1e-16_ohm_m2": 10.9, "resistivity_times_mean_free_path_along_worst_axis_1e-16_ohm_m2": 16.5}, "ground_state": {"method": "r²SCAN", "program": "dft", "energy_above_hull_meV_per_atom": 0, "magnetic_order": "none"}, "notes_on_the_results": {"notes": ["The plasma frequency is 5.30 eV in the ab plane and 4.23 along c, with a root mean square of 4.97. On their own k-mesh, these sums have 0.71 states per eV and atom at the Fermi level.", "The resistivity times λ is 10.9 × 10⁻¹⁶ Ω m² in the ab plane and 16.5 along c, with a harmonic mean of 12.3.", "The remaining notes are on the crystal's structure and ground state.", "The crystal's relaxation began in space group C2/m with 6 atoms in the primitive cell, and ended within 0.03 Å of the higher symmetry of space group P6/mmm."]}, "run_times": {"this_property": ["r²SCAN single point with band energies, 5 runs (3 atoms, 704 k-points): from 6 s (bands at 240 k-points) to 15 s (bands at 98 k-points) on 4 vCPUs, summing to 48 s.", "BoltzTraP2, band interpolation and Boltzmann transport, 3 runs (3 atoms, 3 bands): from 10 s (520 irreducible k-points) to 14 s (240 irreducible k-points) on 4 vCPUs (AMD EPYC), summing to 36 s.", "Together these used 5.6 vCPU-minutes."]}}